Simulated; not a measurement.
{"layers_of": "SiH3", "formula": "SiH3", "series": "Only the coverage changes.", "face": "Ti₅Si₃(0001)", "about": "Part of a network of reactions for the thermal atomic layer deposition of Ti5Si3 on itself. The slab was cut from the crystal at rev-vdW-DF2's lattice (a = 7.444, c = 5.105 Å), and is 7.7 Å thick, with its lowest 53% of atoms held and Si and Ti outermost. In rev-vdW-DF2 it had the lowest surface energy of 13 endings of 3 low-index faces that aren't polar, each in its smallest cell, at chemical potentials midway between those of the film's equilibria with its two neighbouring solids. It's a magnet in rev-vdW-DF2, with up to 0.3 μB on an atom, and the learned potentials that proposed its structures take no spin. In rev-vdW-DF2's tests of this slab with Cl, CO and an adatom, a finer k-mesh than the energies' moved an energy of adsorption by up to 0.005 eV (0.2%), and more held layers by 0.08 eV (3.8%), where the percentages are of those energies' mean size. The moments lie in the slab's held underside, and the calculated crystal has none. They vary by a few μB a cell with the method and the k-mesh, at little cost in energy. r²SCAN+rVV10 would make the clean slab a stronger magnet, and 10 meV an atom lower than without spin, but that state isn't used.", "method": "Plane-wave PAW DFT in our DFT code. rev-vdW-DF2 made the structures and vibrations, from starts that learned potentials proposed, and r²SCAN+rVV10, optB88-vdW and RPBE are single points on those structures. optB88-vdW is close kin to rev-vdW-DF2, so their agreement shows little. RPBE has no dispersion, so it binds large fragments too weakly, to the slab and to each other. A star marks what is adsorbed. Energies are electronic, with no zero-point energy unless they say so. PET-MAD ran with D3 dispersion. The slab is Ti54Si36, with its lowest 48 atoms held, in a cell of 1.44 nm² by 25 Å, with a dipole correction. Its k-mesh is 2×2 shifted for structures and 3×3 shifted for energies, which are extrapolated from a Gaussian smearing of 0.2 eV. Each energy had a search for lower electronic states. rev-vdW-DF2's also tested for a magnet, and the other methods have spin only where it found one. Each layer is the lowest that was found with every copy whole and touching the slab, and with no atom of the slab over about 1.8 Å from its site. It has to repeat with the cell, so an order that doesn't fit is missed. Copies may not come within bonding distance, of about 1.25 single bonds, except by metal, Si or B atoms, or as bare P. Nothing here tests a layer against breaking up, or against a compound of the film.", "known_errors": ["Against 9 binding energies of H, O and small molecules on Ru, Rh and Ir, derived from measurements, the mean absolute error was 0.33 eV (29% of the mean size) in rev-vdW-DF2, 0.49 (43%) in r²SCAN+rVV10, 0.33 (29%) in optB88-vdW and 0.29 (25%) in RPBE. In rev-vdW-DF2, all of them were too strong. RPBE's error is mostly that of NH₃ and two alkanes, which it binds too weakly or not at all. In rev-vdW-DF2, 7 differences between them of over 0.2 eV (0.61 on average) were 25% off, and 100% had the right sign. So rev-vdW-DF2 missed our pass mark (0.2 eV and 25%, with differences under 50% off and 85% right in sign). Trends between faces are barely tested. No measured case had a halogen, a precursor or a large ligand, or was on Mo or a compound.", "Against the 7 densest layers seen in vacuum on Ru and Rh, the mean absolute error was 0.10 of a layer (17% of the mean size) in rev-vdW-DF2, 0.14 (23%) in r²SCAN+rVV10, 0.10 (17%) in optB88-vdW and 0.08 (14%) in RPBE. Ours end where one more molecule binds by under 30 kT, partly at assumed temperatures, and Cl's and Br's were 56% and 31% too dense in rev-vdW-DF2, though slow sticking may limit the measured ones. Against 2 measured falls of binding with coverage on Ru, the mean absolute error was 0.18 eV (41% of the mean size) in rev-vdW-DF2, 0.15 (34%) in r²SCAN+rVV10, 0.18 (40%) in optB88-vdW and 0.07 (16%) in RPBE. So rev-vdW-DF2 met our pass mark (20% in the layers, and 0.2 eV and 50% in the falls). No measured case was of a large ligand, or on Mo or a compound.", "For 42 random fragments and faces, a search twice as long from another seed differed by 0.010 eV a copy on average over 216 counts (4% of their mean change with coverage), and 0.24 at worst, where no atom of the slab had moved by over 0.8 Å. Where one had, it was 0.037 eV a copy on average over 69 counts (11% of their mean change with coverage), and 0.23 at worst.", "In 54 random cases with no spin in the narrower cells, VASP's r²SCAN+rVV10 gave the changes in a copy's mean energy with coverage within 0.011 eV of this program's on average (2.4% of their mean size), and 0.05 eV at worst."], "search": "At each count the learned potential PET-MAD began 64 to 128 relaxations, of ordered and random arrangements and of changes to the lowest. Another learned potential also ranked the lowest, with short anneals. DFT relaxed up to 4 of each count, and a lower one may exist.", "reaction": "SiH4(g) → SiH3* + 0.5 H2(g)", "how_to_read": "A further copy's energy is the mean for those added since the row before. Structures have z from the clean slab's highest atom, and leave out H. Distances between copies leave out H. Only the last listed copy vibrates, with everything else still, and it needn't be a typical one.", "clean_face_in_rev-vdW-DF2": {"sides_Å": [[12.89, 0.0], [-6.45, 11.17]], "repeats_of_its_smallest_cell": 3, "work_function_eV": 4.54, "highest_atoms_Å": "Ti 4.30 7.44 -1.13; Ti 4.30 0.00 -1.13; Ti -2.15 3.72 -1.13; Ti 2.15 3.72 -1.13; Ti -4.30 7.44 -1.14; Ti 8.60 0.00 -1.13; Ti 0.00 5.57 -0.20; Ti 6.45 9.29 -0.20; Ti 6.45 1.84 -0.20; Ti 4.82 4.66 -0.20; Ti -1.62 8.38 -0.20; Ti 11.27 0.94 -0.21; Ti 1.63 8.38 -0.20; Ti 1.63 0.94 -0.20; Ti 8.08 4.66 -0.20; Si 0.00 2.87 0.00; Si 6.45 6.60 0.00; Si 0.00 10.32 0.00; Si 2.49 6.01 0.00; Si -3.96 9.73 0.00; Si 8.94 2.28 0.00; Si 3.96 9.73 0.00; Si 3.96 2.28 0.00; Si -2.49 6.01 0.00"}, "layers": [{"copies": 1, "per_nm²": 0.7, "each_further_copy_eV": {"rev-vdW-DF2": -2.1, "r²SCAN+rVV10": -2.2, "optB88-vdW": -1.99, "RPBE": -1.48, "range": "0.72 eV, 37% of their mean size (0.21 eV without RPBE)", "signs": "agree"}, "in_rev-vdW-DF2": {"copies_by_their_bonds": {"H to 1 Ti (×2); Si to 3 Ti": 1}, "bonds_to_the_slab_Å": {"H–Ti": "2.01", "Si–Ti": "2.55 to 2.66"}, "mean_bader_charge_e": -0.71, "work_function_eV": 4.55, "moment_of_the_cell_μB": {"clean": 2.07, "with_it": 3.28}, "largest_move_of_a_slab_atom_Å": 0.14, "the_last_copy's_wavenumbers_cm-1": "179 232 262 363 556 629 637 1068 1107 1649 1674 2110", "structure_Å": "Si 6.38 3.69 1.64"}}, {"copies": 4, "per_nm²": 2.8, "each_further_copy_eV": {"rev-vdW-DF2": -1.66, "r²SCAN+rVV10": -1.72, "optB88-vdW": -1.52, "RPBE": -1.01, "range": "0.71 eV, 48% of their mean size (0.20 eV without RPBE)", "signs": "agree"}, "mean_of_all_copies_eV": {"rev-vdW-DF2": -1.77, "r²SCAN+rVV10": -1.84, "optB88-vdW": -1.64, "RPBE": -1.12}, "in_rev-vdW-DF2": {"copies_by_their_bonds": {"H to 1 Ti (×2); Si to 3 Ti": 3, "H to 1 Ti (×2); Si to 3 Si and 3 Ti": 1}, "bonds_to_the_slab_Å": {"H–Ti": "1.95 to 2.04", "Si–Si": "2.61 to 2.85", "Si–Ti": "2.50 to 2.87"}, "to_the_nearest_other_copy_Å": "4.19 to 4.73", "mean_bader_charge_e": -0.64, "work_function_eV": 4.6, "moment_of_the_cell_μB": {"clean": 2.07, "with_it": 1.11}, "largest_move_of_a_slab_atom_Å": 0.36, "the_last_copy_is_bonded": "H to 1 Ti (×2); Si to 3 Ti", "the_last_copy's_wavenumbers_cm-1": "176 230 272 392 556 636 638 1084 1121 1644 1667 2120", "structure_Å": "Si 6.40 3.70 1.72; Si 0.03 7.57 1.72; Si -2.20 4.05 1.26; Si 6.52 11.09 1.68"}}, {"copies": 5, "per_nm²": 3.5, "each_further_copy_eV": {"rev-vdW-DF2": -0.63, "r²SCAN+rVV10": -0.64, "optB88-vdW": -0.45, "RPBE": 0.05, "range": "0.69 eV, 156% of their mean size (0.19 eV without RPBE)", "signs": "differ, but only by RPBE's"}, "mean_of_all_copies_eV": {"rev-vdW-DF2": -1.54, "r²SCAN+rVV10": -1.6, "optB88-vdW": -1.4, "RPBE": -0.89}, "in_rev-vdW-DF2": {"copies_by_their_bonds": {"H to 1 Ti (×2); Si to 3 Ti": 3, "H to 1 Ti (×2); Si to 2 Si and 3 Ti": 1, "H to 1 Ti (×2); Si to 3 Si and 3 Ti": 1}, "bonds_to_the_slab_Å": {"H–Ti": "1.94 to 2.02", "Si–Si": "2.60 to 2.87", "Si–Ti": "2.51 to 2.89"}, "to_the_nearest_other_copy_Å": "4.14 to 4.23", "mean_bader_charge_e": -0.6, "work_function_eV": 4.61, "moment_of_the_cell_μB": {"clean": 2.07, "with_it": 1.13}, "largest_move_of_a_slab_atom_Å": 0.5, "the_last_copy_is_bonded": "H to 1 Ti (×2); Si to 3 Si and 3 Ti", "the_last_copy's_wavenumbers_cm-1": "190 199 284 526 557 626 664 1091 1191 1297 1550 2097", "structure_Å": "Si 1.74 11.19 1.30; Si 0.04 0.12 1.72; Si 6.43 3.76 1.73; Si -0.09 7.40 1.77; Si 4.33 7.78 1.28"}}, {"copies": 6, "per_nm²": 4.2, "each_further_copy_eV": {"rev-vdW-DF2": -0.46, "r²SCAN+rVV10": -0.48, "optB88-vdW": -0.29, "RPBE": 0.2, "range": "0.68 eV, 190% of their mean size (0.19 eV without RPBE)", "signs": "differ, but only by RPBE's"}, "mean_of_all_copies_eV": {"rev-vdW-DF2": -1.36, "r²SCAN+rVV10": -1.42, "optB88-vdW": -1.22, "RPBE": -0.71}, "in_rev-vdW-DF2": {"copies_by_their_bonds": {"H to 1 Ti (×2); Si to 3 Ti": 3, "H to 1 Ti (×2); Si to 2 Si and 3 Ti": 2, "H to 1 Ti (×2); Si to 3 Si and 3 Ti": 1}, "bonds_to_the_slab_Å": {"H–Ti": "1.90 to 2.00", "Si–Si": "2.62 to 2.85", "Si–Ti": "2.51 to 2.88"}, "to_the_nearest_other_copy_Å": "4.02 to 4.21", "mean_bader_charge_e": -0.57, "work_function_eV": 4.58, "moment_of_the_cell_μB": {"clean": 2.07, "with_it": 1.11}, "largest_move_of_a_slab_atom_Å": 0.51, "the_last_copy_is_bonded": "H to 1 Ti (×2); Si to 2 Si and 3 Ti", "the_last_copy's_wavenumbers_cm-1": "200 212 282 547 560 652 753 1088 1213 1245 1657 2086", "structure_Å": "Si -0.15 7.54 1.78; Si 0.00 0.05 1.78; Si -2.08 4.05 1.27; Si 4.22 7.75 1.30; Si 6.39 3.67 1.77; Si -4.59 7.39 1.31"}}, {"copies": 8, "per_nm²": 5.6, "each_further_copy_eV": {"rev-vdW-DF2": -0.42, "r²SCAN+rVV10": -0.42, "optB88-vdW": -0.28, "RPBE": 0.3, "range": "0.72 eV, 203% of their mean size (0.14 eV without RPBE)", "signs": "differ, but only by RPBE's"}, "mean_of_all_copies_eV": {"rev-vdW-DF2": -1.13, "r²SCAN+rVV10": -1.17, "optB88-vdW": -0.98, "RPBE": -0.46}, "in_rev-vdW-DF2": {"copies_by_their_bonds": {"H to 1 Ti (×2); Si to 3 Ti": 3, "H to 1 Ti (×2); Si to 3 Si and 3 Ti": 2, "H to 1 Ti (×2); Si to 2 Si and 3 Ti": 1, "H to 1 Ti; Si to 2 Si and 2 Ti": 1, "H to 1 Ti (×3); Si to 3 Si and 4 Ti": 1}, "bonds_to_the_slab_Å": {"H–Ti": "1.89 to 2.12", "Si–Si": "2.56 to 2.93", "Si–Ti": "2.44 to 2.85"}, "to_the_nearest_other_copy_Å": "3.79 to 4.16", "mean_bader_charge_e": -0.51, "work_function_eV": 4.46, "moment_of_the_cell_μB": {"clean": 2.07, "with_it": 1.02}, "largest_move_of_a_slab_atom_Å": 0.74, "the_last_copy_is_bonded": "H to 1 Ti (×3); Si to 3 Si and 4 Ti", "the_last_copy's_wavenumbers_cm-1": "226 246 300 588 614 660 812 909 1141 1659 1730 1762", "structure_Å": "Si 2.13 3.97 1.29; Si 8.89 -0.04 1.32; Si -0.21 7.36 1.89; Si 6.70 3.69 1.78; Si 10.99 3.59 1.30; Si 5.07 0.28 1.53; Si 0.23 0.10 1.82; Si 4.36 7.49 1.14"}}, {"copies": 9, "per_nm²": 6.3, "each_further_copy_eV": {"rev-vdW-DF2": -0.36, "r²SCAN+rVV10": -0.37, "optB88-vdW": -0.21, "RPBE": 0.32, "range": "0.69 eV, 219% of their mean size (0.16 eV without RPBE)", "signs": "differ, but only by RPBE's"}, "mean_of_all_copies_eV": {"rev-vdW-DF2": -1.04, "r²SCAN+rVV10": -1.08, "optB88-vdW": -0.9, "RPBE": -0.37}, "in_rev-vdW-DF2": {"copies_by_their_bonds": {"H to 1 Ti (×2); Si to 2 Si and 3 Ti": 6, "H to 1 Ti (×2); Si to 3 Ti": 3}, "bonds_to_the_slab_Å": {"H–Ti": "1.87 to 1.96", "Si–Si": "2.65 to 2.75", "Si–Ti": "2.52 to 2.87"}, "to_the_nearest_other_copy_Å": "3.96 to 4.14", "mean_bader_charge_e": -0.49, "work_function_eV": 4.49, "moment_of_the_cell_μB": {"clean": 2.07, "with_it": 0.98}, "largest_move_of_a_slab_atom_Å": 0.7, "the_last_copy_is_bonded": "H to 1 Ti (×2); Si to 2 Si and 3 Ti", "the_last_copy's_wavenumbers_cm-1": "202 207 283 518 570 644 713 1112 1179 1624 1641 2080", "structure_Å": "Si 0.03 0.27 1.87; Si 6.47 3.99 1.87; Si 0.03 7.71 1.87; Si 4.48 7.37 1.32; Si 4.48 -0.07 1.32; Si -1.96 3.65 1.32; Si 2.33 3.84 1.32; Si -4.12 7.56 1.32; Si 8.77 0.11 1.32"}}, {"copies": 10, "per_nm²": 6.9, "mean_of_all_copies_eV": {"rev-vdW-DF2": -0.82, "r²SCAN+rVV10": -0.85, "optB88-vdW": -0.71, "RPBE": -0.18}, "in_rev-vdW-DF2": {"copies_by_their_bonds": {"H to 1 Ti (×2); Si to 3 Ti": 3, "Si to 1 Si": 2, "H to 1 Ti (×2); Si to 2 Si and 3 Ti": 2, "H to 1 Ti; Si to 3 Si and 2 Ti": 1, "H to 1 Ti (×2); Si to 3 Si and 3 Ti": 1, "H to 1 Ti; Si to 1 Si and 2 Ti": 1}, "bonds_to_the_slab_Å": {"H–Ti": "1.84 to 1.99", "Si–Si": "2.40 to 2.83", "Si–Ti": "2.51 to 2.87"}, "to_the_nearest_other_copy_Å": "3.22 to 4.17", "mean_bader_charge_e": -0.39, "work_function_eV": 4.65, "moment_of_the_cell_μB": {"clean": 2.07, "with_it": 1.05}, "largest_move_of_a_slab_atom_Å": 0.85, "the_last_copy_is_bonded": "H to 1 Ti; Si to 1 Si and 2 Ti", "the_last_copy's_wavenumbers_cm-1": "91 179 259 430 479 628 730 931 1267 1368 2075 2101", "structure_Å": "Si -2.67 5.70 3.23; Si 3.92 1.35 2.65; Si 4.48 7.54 1.31; Si -2.02 3.04 1.45; Si -0.01 0.35 1.74; Si 0.12 7.47 1.77; Si 6.69 3.67 1.78; Si -4.25 7.78 1.34; Si 1.99 4.14 1.28; Si 7.62 0.10 1.52"}}, {"copies": 12, "per_nm²": 8.3, "mean_of_all_copies_eV": {"rev-vdW-DF2": -0.53, "r²SCAN+rVV10": -0.54, "optB88-vdW": -0.44, "RPBE": 0.11}, "in_rev-vdW-DF2": {"copies_by_their_bonds": {"H to 1 Ti; Si to 2 Si and 2 Ti": 6, "Si to 1 Si": 3, "H to 1 Ti; Si to 3 Ti": 3}, "bonds_to_the_slab_Å": {"H–Ti": "1.85 to 1.89", "Si–Si": "2.40 to 2.73", "Si–Ti": "2.60 to 2.85"}, "to_the_nearest_other_copy_Å": "3.38 to 3.70", "mean_bader_charge_e": -0.26, "work_function_eV": 5.11, "moment_of_the_cell_μB": {"clean": 2.07, "with_it": 1.05}, "largest_move_of_a_slab_atom_Å": 0.85, "the_last_copy_is_bonded": "H to 1 Ti; Si to 2 Si and 2 Ti", "the_last_copy's_wavenumbers_cm-1": "168 187 261 527 563 692 798 949 1317 1554 2073 2124", "structure_Å": "Si -2.73 5.87 3.20; Si 3.71 2.15 3.20; Si 3.72 9.59 3.20; Si 4.35 6.76 1.47; Si -2.09 3.04 1.47; Si 4.35 -0.68 1.47; Si 0.29 0.16 1.97; Si 0.28 7.61 1.97; Si 6.73 3.88 1.97; Si -4.86 7.83 1.47; Si 1.58 4.12 1.47; Si 8.03 0.39 1.47"}}], "denser_layers": "With 13 copies PET-MAD's relaxations left no such layer: a copy broke up (32 starts). DFT didn't try that count. So the last row is where the search ended, and a real layer may saturate before or after it.", "whether_the_methods_agree_on_further_copies": {"margin_eV": 0.05, "on_each_member's_sign": {"agree": 2, "disagree": 4}, "on_each_pair's_order": {"agree": 13, "disagree": 0, "too_close_to_tell": 2}}, "doubts": ["Some of these results are doubtful; see the notes after them."], "notes_on_the_results": {"doubts": ["The layer of 1 has no spin in r²SCAN+rVV10, which would make the slab a stronger magnet. Its energy includes rev-vdW-DF2's change with spin less the clean slab's, of -0.02 eV.", "The layer of 1 had the program's warning on its electronic state: changed order, unconfirmed state.", "The layer of 4 has no spin in r²SCAN+rVV10, which would make the slab a stronger magnet. Its energy includes rev-vdW-DF2's change with spin less the clean slab's, of -0.01 eV.", "The layer of 4 had the program's warning on its electronic state: unconfirmed state.", "The layer of 5 has no spin in r²SCAN+rVV10, which would make the slab a stronger magnet. Its energy includes rev-vdW-DF2's change with spin less the clean slab's, of -0.01 eV.", "The layer of 5 had the program's warning on its electronic state: unconfirmed state.", "The layer of 6 has no spin in r²SCAN+rVV10, which would make the slab a stronger magnet. Its energy includes rev-vdW-DF2's change with spin less the clean slab's, of -0.01 eV.", "The layer of 8 has no spin in r²SCAN+rVV10, which would make the slab a stronger magnet. Its energy includes rev-vdW-DF2's change with spin less the clean slab's, of -0.01 eV.", "The layer of 9 has no spin in r²SCAN+rVV10, which would make the slab a stronger magnet. Its energy includes rev-vdW-DF2's change with spin less the clean slab's, of 0.00 eV.", "The layer of 9 had the program's warning on its electronic state: unconfirmed state.", "The layer of 10 has no spin in r²SCAN+rVV10, which would make the slab a stronger magnet. Its energy includes rev-vdW-DF2's change with spin less the clean slab's, of -0.01 eV.", "The layer of 12 has no spin in r²SCAN+rVV10, which would make the slab a stronger magnet. Its energy includes rev-vdW-DF2's change with spin less the clean slab's, of -0.01 eV.", "With 10, 12 in the cell, atoms of the slab move by up to 0.8 Å, which the listed structures don't show. So those energies include a lifting of atoms or a rebuilding of the face, which wasn't searched for itself. They can lie several eV a cell above the lowest, so no further copy's energy is listed between such a row and the next."]}, "run_times": ["a search for a fragment's layers with the learned potential PET-MAD (154 atoms): 4,921 s on 16 vCPUs (AMD EPYC).", "anneals by molecular dynamics, and relaxations with a learned potential, and not DFT, 8 runs (94 to 138 atoms): 107 to 130 s each on one shared H100.", "relaxations with a learned potential, and not DFT, 8 runs (94 to 138 atoms): 1 to 3 s each on one shared H100.", "rev-vdW-DF2 relaxation of a slab in our DFT code, 32 runs (90 to 138 atoms): 310 to 1,318 s each on 16 vCPUs (AMD EPYC, Intel Xeon).", "rev-vdW-DF2 single point on a slab in our DFT code, with a search for lower electronic states, 12 runs (90 to 138 atoms): 38 to 9,352 s each on 16 vCPUs (AMD EPYC, Intel Xeon).", "r²SCAN+rVV10 single point on a slab in our DFT code, with a search for lower electronic states, 9 runs (90 to 138 atoms): 181 to 627 s each on 16 vCPUs (AMD EPYC, Intel Xeon).", "optB88-vdW single point on a slab in our DFT code, with a search for lower electronic states, 2 runs (90 to 94 atoms): 889 to 1,729 s each on 16 vCPUs (AMD EPYC, Intel Xeon).", "RPBE single point on a slab in our DFT code, with a search for lower electronic states, 2 runs (90 to 94 atoms): 665 to 1,175 s each on 16 vCPUs (AMD EPYC).", "rev-vdW-DF2 force constants of an adsorbate by finite differences in our DFT code, 8 runs (94 to 138 atoms): 829 to 2,697 s each on 16 vCPUs (AMD EPYC, Intel Xeon).", "rev-vdW-DF2 single point on a slab in our DFT code, with a search for lower electronic states, 7 runs (106 to 138 atoms): 710 to 2,383 s each on 32 vCPUs (AMD EPYC, Intel Xeon).", "optB88-vdW single point on a slab in our DFT code, with a search for lower electronic states, 7 runs (106 to 138 atoms): 407 to 1,457 s each on 32 vCPUs (AMD EPYC, Intel Xeon).", "RPBE single point on a slab in our DFT code, with a search for lower electronic states, 7 runs (106 to 138 atoms): 379 to 1,178 s each on 32 vCPUs (AMD EPYC, Intel Xeon)."]}